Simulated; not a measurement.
{"material": "R-3 Pd₂₀Te₇(11-20) on Fd-3m NdPt₂(100)", "family": "joints between two conductors", "design": {"substrate": "NdPt2", "film": "Pd20Te7", "fit": 1}, "method": "One abrupt interface between two stoichiometric slabs in vacuum, at 0 K, with the film strained to the substrate. Indices are on the axes of each space group's standard setting. Each crystal was relaxed beforehand in r²SCAN+rVV10 in VASP. The learned potential PET-MAD ranked its faces and endings, and with D3 chose the arrangement, and but for magnetic metals and some other magnets set the film's thinning and inner displacements and each slab's far face, which DFT holds as they are. r²SCAN+rVV10 in our DFT code (PAW, 480 eV, dipole correction) relaxed up to 6 Å on each side of the interface, and the same atoms of each slab alone, for up to three pairs of endings. The values are those of the pair with the highest work of separation less the cost of its two cuts, which is the potential's less what the bare slabs gain in DFT.", "check_against_measurements": {"summary": "The works were compared with published values for 30 pairs. The 6 pairs of solid elements, whose values rest on estimated surface energies, were 0.27 J/m² off (root mean square), but the 24 of a metal on a carbide, nitride or boride, mostly measured as liquid drops and then raised by 28% (the median by which the solid metals' calculated surface energies exceed their liquids' measured surface tensions), were 1.3 J/m² too high on average, and their differences hardly beat predicting none (1.15 against 1.26 J/m²). The work functions of 41 faces, nearly all of elements, were 0.31 eV off, and 0.11 eV too low on average. Works between other compounds, and the distance, are unchecked. About a fifth of the library was added after this comparison: most of its magnets, ordered alloys and semimetals, every crystal of over 24 atoms, and those with Pr, Nd or a noble gas.", "properties": {"work of separation": {"bar": "missed, with an error in a change of 1.18 J/m², against a bar of 0.45 and 1.44 for predicting no change", "least_change_taken_as_resolved": "1.45 J/m²"}, "contact potential": {"bar": "missed, with an error in a change of 0.41 eV, against a bar of 0.30 and 0.82 for predicting no change", "least_change_taken_as_resolved": "0.45 eV"}}}, "warnings": ["The 4f electrons of Nd are held in the core, as for a trivalent atom, by pslibrary's PAW files with an added f projector that was set by agreement with VASP.", "Only those faces of Pd₂₀Te₇ that have small cells were tried, so it may have one of lower energy.", "Nothing tests how far the two crystals would react in time, or whether this interface could be grown. Other faces, endings or oxygen contents can give very different values."], "caution": "Some of these results are doubtful; see the notes after them.", "substrate": {"formula": "NdPt2", "space_group": "Fd-3m", "lattice_lengths_A": [7.74, 7.74, 7.74], "face": "(100)", "cells_in_the_ending": 1, "outer_planes_before_relaxing": "Nd, Pt₂ at 1.0 Å, Nd at 1.9 Å, Pt₂ at 2.9 Å", "on_the_relaxed_bare_face": "each element's outermost atom lies at a depth of 0.0 Å for Nd and 2.2 Å for Pt", "bare_work_function_eV": 2.5}, "film": {"formula": "Pd20Te7", "space_group": "R-3", "lattice_lengths_A": [11.879, 11.879, 11.262], "face": "(11-20)", "cells_in_the_ending": 1, "outer_planes_before_relaxing": "Pd₂Te, Pd₃ at 0.6 Å, PdTe at 0.9 Å, Pd at 1.2 Å", "on_the_relaxed_bare_face": "each element's outermost atom lies at a depth of 0.0 Å for Te and 0.3 Å for Pd", "note": "The lattice lengths are the unstrained crystal's, and the bare levels the strained film's.", "bare_work_function_eV": 4.92}, "fit": "2 cells of Pd₂₀Te₇(11-20) on 5 of NdPt₂(100), with [1-10-1] along [001], in 149.8 Å² and 198 atoms; the film is strained by +0.8% and −3.9% in the plane and +2.7% along its normal", "values": {"work_of_separation_J_per_m2": 3.16, "shortest_distance_across_A": 2.59, "contact_potential_eV": 2.42}, "standard_errors": {"work_of_separation_J_per_m2": 0.02, "contact_potential_eV": 0.05}, "definitions": {"work_of_separation_J_per_m2": "The energy to part the interface into two relaxed slabs, with the film still strained.", "shortest_distance_across_A": "The shortest distance between an atom of the substrate and one of the film.", "contact_potential_eV": "The film's work function less the substrate's, on the bare faces that join.", "standard_errors": "Rough allowances for tied endings, a field in a slab, charge in r²SCAN's bands or a semimetal's gap on the k-mesh. They aren't statistical, and leave out the method's own error."}, "search": ["the learned potential PET-MAD, with D3's dispersion, relaxed 120 placings of 9 pairs of endings, and has a work of separation of 3.14 J/m² for this one", "NdPt₂ ends, before relaxing and in one cell of its face, in Nd, Pt₂ at 1.0 Å, Nd at 1.9 Å, Pt₂ at 2.9 Å", "Pd₂₀Te₇ ends, before relaxing and in one cell of its face, in Pd₂Te, Pd₃ at 0.6 Å, PdTe at 0.9 Å, Pd at 1.2 Å", "the potential has no spin, and was given La in place of Nd"], "other_endings": ["in the same DFT with Pd₂₀Te₇ ending in Pd₂Te, Pd₂Te at 1.0 Å, Pd₃ at 1.4 Å, PdTe at 1.8 Å, which ranks 0.02 J/m² behind: contact potential +2.31 eV and work of separation 3.13 J/m², with a bare work function of 4.82 eV for Pd₂₀Te₇ and Pd–Pt nearest across (its joined cell's furthest atom, of Nd, moved 3.57 Å; less sure, for a rearranged joined cell, a rearranged bare slab, the start of a reaction or of mixing and a slab that may have changed form)", "in the same DFT with NdPt₂ ending in Pt, Nd at 1.0 Å, Pt₂ at 1.9 Å, Nd at 2.9 Å (the cut goes through a plane of Pt₂, and leaves it partly filled, with Pt), which ranks 0.45 J/m² behind: contact potential +1.18 eV and work of separation 2.83 J/m², with a bare work function of 3.75 eV for NdPt₂ and Te–Pt nearest across (its joined cell's furthest atom, of Pd, moved 2.03 Å; less sure, for a rearranged joined cell, the start of a reaction or of mixing and a slab that may have changed form)", "another pair of endings ties with the first, in this ranking or in the potential's alone, so its values could have come first"], "bonding": "shortest distance across 2.59 Å (Pd–Pt, the film's atom first); contacts within 1.17 times their covalent radii and 0.7 Å of both atoms' shortest: Pd–Pt 13.4 per nm² at 2.59–3.06 Å, Te–Pt 2.7 per nm² at 2.78–3.04 Å, Pd–Nd 23.4 per nm² at 2.78–3.30 Å, Te–Nd 6.0 per nm² at 3.15–3.65 Å", "structure": {"cell_A": [[5.473, 5.473, 0.0], [-16.419, 10.946, 0.0], [0.0, 0.0, 38.4]], "symbols": "Pt Pt Nd Pt Pt Nd Pt Pt Nd Pt Pt Nd Pt Pt Nd Pt Pt Nd Pt Pt Nd Pt Pt Nd Pt Pt Nd Pt Pt Nd Pt Pt Nd Pt Pt Nd Pt Pt Nd Pt Pt Nd Pt Pt Nd Pt Pt Nd Pt Pt Nd Pt Pt Nd Pt Pt Nd Pt Pt Nd Pt Pt Nd Pt Pt Nd Pt Pt Nd Pt Pt Nd Pt Pt Nd Pt Pt Nd Pt Pt Nd Pt Pt Nd Pt Pt Nd Pt Pt Nd Te Pd Pd Pd Pd Te Pd Pd Te Pd Pd Pd Te Pd Pd Pd Pd Te Pd Pd Te Pd Pd Pd Te Pd Pd Te Pd Pd Pd Pd Te Pd Pd Te Pd Pd Pd Te Pd Pd Pd Pd Te Pd Pd Te Pd Pd Pd Te Pd Pd Te Pd Pd Pd Pd Te Pd Pd Te Pd Pd Pd Te Pd Pd Pd Pd Te Pd Pd Te Pd Pd Pd Te Pd Pd Te Pd Pd Pd Pd Te Pd Pd Te Pd Pd Pd Te Pd Pd Pd Pd Te Pd Pd Te Pd Pd Pd Te Pd Pd", "substrate_atoms": 90, "positions_from_the_learned_potential_A": [[-6.78, 10.95, 7.36], [-9.64, 10.94, 7.36], [-10.94, 13.69, 7.63], [-8.21, 12.32, 9.22], [-13.68, 9.56, 9.21], [-10.95, 10.95, 10.03], [-9.58, 13.68, 11.13], [-12.3, 8.21, 11.12], [-8.21, 10.94, 12.07], [-10.96, 15.04, 13.08], [-10.94, 12.3, 13.05], [-8.3, 13.64, 14.11], [-6.85, 10.86, 15.09], [-9.59, 10.91, 15.01], [-10.95, 14.11, 16.48], [-8.32, 12.27, 16.94], [-13.54, 9.57, 16.93], [-11.09, 10.82, 18.48], [-1.31, 5.47, 7.36], [-4.16, 5.47, 7.36], [-5.47, 8.21, 7.63], [-2.74, 6.85, 9.22], [-2.74, 9.56, 9.21], [-5.47, 5.47, 10.03], [-4.11, 8.21, 11.13], [-1.36, 8.21, 11.12], [-2.74, 5.47, 12.07], [-5.46, 9.55, 13.11], [-5.51, 6.84, 13.05], [-2.62, 8.24, 14.13], [-1.33, 5.52, 14.88], [-4.05, 5.54, 14.91], [-5.49, 7.89, 16.26], [-2.59, 6.87, 16.84], [-2.83, 9.56, 16.98], [-7.01, 5.43, 19.4], [-6.78, 5.47, 7.36], [-4.16, 10.94, 7.36], [-10.94, 8.21, 7.63], [-8.21, 6.85, 9.22], [-8.21, 9.56, 9.21], [-5.47, 10.95, 10.03], [-9.58, 8.21, 11.13], [-6.83, 8.21, 11.12], [-2.74, 10.94, 12.07], [-10.93, 9.55, 13.04], [-5.5, 12.29, 13.09], [-8.18, 8.24, 14.08], [-6.87, 5.51, 15.03], [-4.14, 10.93, 15.06], [-10.95, 8.18, 16.04], [-8.27, 6.85, 17.01], [-8.33, 9.57, 17.05], [-5.57, 10.9, 18.31], [-12.25, 10.95, 7.36], [-15.11, 10.94, 7.36], [0.01, 2.74, 7.63], [-13.68, 12.32, 9.22], [2.74, 4.09, 9.21], [-0.0, 0.0, 10.03], [1.36, 2.73, 11.13], [-12.3, 13.68, 11.12], [-13.68, 10.94, 12.07], [0.03, 4.08, 13.07], [-0.0, 1.36, 13.07], [2.75, 2.78, 14.14], [-12.27, 10.9, 14.95], [-14.99, 10.93, 14.95], [-0.03, 2.29, 16.41], [-13.5, 12.37, 16.81], [2.64, 4.18, 16.97], [3.78, 5.82, 19.48], [4.17, 5.47, 7.36], [1.31, 5.47, 7.36], [0.01, 8.21, 7.63], [2.74, 6.85, 9.22], [-2.74, 4.09, 9.21], [-0.0, 5.47, 10.03], [1.36, 8.21, 11.13], [-1.36, 2.74, 11.12], [2.74, 5.47, 12.07], [-5.48, 4.09, 13.09], [0.04, 6.82, 13.0], [-2.78, 2.71, 14.1], [4.06, 5.48, 15.0], [1.32, 5.5, 15.02], [0.08, 8.89, 16.61], [2.57, 6.93, 16.96], [-2.58, 4.13, 16.73], [-0.12, 5.55, 18.07], [-9.11, 6.61, 31.04], [-6.64, 6.85, 30.25], [-6.2, 12.58, 30.48], [-4.9, 10.05, 30.07], [-4.7, 3.14, 30.01], [-7.71, 10.48, 30.22], [-2.12, 9.53, 29.67], [-4.05, 7.47, 29.32], [-1.39, 6.9, 29.83], [-9.77, 8.66, 29.27], [-2.81, 4.93, 28.71], [-6.74, 8.8, 28.43], [-5.44, 5.29, 28.61], [-8.63, 6.27, 28.34], [-5.94, 11.72, 27.94], [-0.5, 8.14, 27.66], [-8.71, 10.6, 27.55], [-4.27, 9.35, 27.45], [-2.84, 7.07, 26.78], [-5.73, 7.07, 26.53], [-8.48, 8.08, 26.49], [-1.91, 10.24, 26.32], [-11.0, 8.63, 26.16], [-4.41, 4.68, 26.17], [-7.34, 12.14, 25.86], [-4.43, 11.43, 25.61], [-6.54, 9.54, 25.52], [-0.96, 8.25, 24.93], [-9.23, 10.48, 24.68], [-3.63, 8.63, 24.42], [-2.29, 6.01, 24.17], [-7.6, 7.03, 24.24], [-5.03, 6.37, 23.95], [-10.23, 8.13, 23.38], [-6.74, 11.49, 23.42], [-4.11, 10.94, 23.09], [-1.55, 10.09, 22.72], [-5.94, 8.89, 22.83], [-4.15, 4.53, 22.19], [-8.34, 9.72, 22.02], [-0.14, 7.64, 22.45], [-2.81, 7.45, 21.82], [-8.3, 7.13, 21.39], [-5.53, 6.73, 21.28], [-12.47, 8.84, 21.39], [-5.62, 12.1, 20.94], [-8.28, 10.95, 19.64], [0.85, 8.35, 19.92], [-9.65, 8.14, 19.02], [-3.81, 9.88, 20.79], [-6.99, 8.39, 19.15], [-4.32, 7.89, 19.24], [-1.71, 8.02, 19.19], [-3.94, 5.29, 18.96], [1.83, 3.87, 31.04], [-12.11, 15.06, 30.25], [-0.72, 4.37, 30.48], [0.57, 1.84, 30.07], [-10.18, 11.35, 30.01], [-2.24, 2.27, 30.22], [-13.06, 12.27, 29.67], [-14.99, 10.2, 29.32], [-12.34, 9.64, 29.83], [1.18, 5.93, 29.27], [-8.28, 13.14, 28.71], [4.2, 6.06, 28.43], [-10.92, 13.5, 28.61], [2.31, 3.54, 28.34], [-0.47, 3.51, 27.94], [-11.45, 10.88, 27.66], [-3.23, 2.39, 27.55], [-15.22, 12.08, 27.45], [-13.79, 9.8, 26.78], [-11.2, 15.28, 26.53], [2.47, 5.34, 26.49], [-12.85, 12.98, 26.32], [-0.05, 5.89, 26.16], [-9.88, 12.89, 26.17], [-1.87, 3.93, 25.86], [1.04, 3.22, 25.61], [-1.07, 1.33, 25.52], [-11.9, 10.98, 24.93], [1.61, 7.69, 24.76], [-14.7, 11.44, 24.75], [-7.65, 14.2, 24.11], [3.25, 4.4, 24.23], [-10.4, 14.66, 24.04], [0.4, 5.04, 23.46], [-1.77, 3.29, 23.31], [1.35, 2.52, 23.1], [-12.5, 12.85, 23.31], [-0.39, 0.48, 22.83], [-8.79, 12.53, 21.99], [2.5, 6.48, 22.54], [-10.85, 10.68, 22.35], [-14.11, 12.22, 20.98], [3.39, 3.9, 21.46], [-9.85, 15.17, 21.28], [-1.66, 5.1, 21.26], [1.13, 2.99, 18.9], [-1.89, 3.14, 19.04], [-11.23, 12.9, 20.98], [1.03, 5.11, 20.72], [-12.59, 13.69, 18.95], [-0.29, 2.65, 21.11], [-14.98, 10.98, 18.84], [-6.88, 13.5, 18.87], [-9.57, 13.55, 18.99]], "relaxed_positions_A": [[-6.78, 10.95, 7.36], [-9.64, 10.94, 7.36], [-10.94, 13.69, 7.63], [-8.21, 12.32, 9.22], [-13.68, 9.56, 9.21], [-10.95, 10.95, 10.03], [-9.58, 13.68, 11.13], [-12.3, 8.21, 11.12], [-8.21, 10.94, 12.07], [-10.97, 15.05, 13.04], [-10.93, 12.32, 13.03], [-8.25, 13.64, 14.06], [-6.85, 10.86, 15.01], [-9.58, 10.9, 14.94], [-10.96, 13.99, 16.24], [-8.26, 12.27, 16.83], [-13.54, 9.54, 16.8], [-11.06, 10.86, 18.35], [-1.31, 5.47, 7.36], [-4.16, 5.47, 7.36], [-5.47, 8.21, 7.63], [-2.74, 6.85, 9.22], [-2.74, 9.56, 9.21], [-5.47, 5.47, 10.03], [-4.11, 8.21, 11.13], [-1.36, 8.21, 11.12], [-2.74, 5.47, 12.07], [-5.47, 9.56, 13.06], [-5.52, 6.83, 13.01], [-2.66, 8.23, 14.06], [-1.34, 5.54, 14.82], [-4.06, 5.55, 14.86], [-5.55, 7.94, 16.09], [-2.62, 6.85, 16.77], [-2.86, 9.55, 16.87], [-7.06, 5.35, 19.26], [-6.78, 5.47, 7.36], [-4.16, 10.94, 7.36], [-10.94, 8.21, 7.63], [-8.21, 6.85, 9.22], [-8.21, 9.56, 9.21], [-5.47, 10.95, 10.03], [-9.58, 8.21, 11.13], [-6.83, 8.21, 11.12], [-2.74, 10.94, 12.07], [-10.94, 9.57, 13.01], [-5.51, 12.3, 13.06], [-8.22, 8.24, 14.0], [-6.9, 5.49, 14.97], [-4.15, 10.95, 14.98], [-10.95, 8.23, 15.98], [-8.29, 6.88, 16.9], [-8.29, 9.57, 16.95], [-5.52, 10.93, 18.14], [-12.25, 10.95, 7.36], [-15.11, 10.94, 7.36], [0.01, 2.74, 7.63], [-13.68, 12.32, 9.22], [2.74, 4.09, 9.21], [-0.0, 0.0, 10.03], [1.36, 2.73, 11.13], [-12.3, 13.68, 11.12], [-13.68, 10.94, 12.07], [0.02, 4.09, 13.04], [-0.0, 1.37, 13.03], [2.75, 2.77, 14.06], [-12.27, 10.95, 14.88], [-14.99, 10.94, 14.89], [-0.04, 2.41, 16.17], [-13.56, 12.4, 16.74], [2.68, 4.19, 16.87], [3.9, 5.8, 19.27], [4.17, 5.47, 7.36], [1.31, 5.47, 7.36], [0.01, 8.21, 7.63], [2.74, 6.85, 9.22], [-2.74, 4.09, 9.21], [-0.0, 5.47, 10.03], [1.36, 8.21, 11.13], [-1.36, 2.74, 11.12], [2.74, 5.47, 12.07], [-5.49, 4.09, 13.06], [0.03, 6.83, 12.98], [-2.8, 2.72, 14.03], [4.06, 5.5, 14.93], [1.33, 5.49, 14.95], [0.03, 8.81, 16.46], [2.61, 6.95, 16.86], [-2.62, 4.13, 16.63], [-0.03, 5.56, 17.89], [-9.06, 6.57, 30.89], [-6.58, 6.81, 30.1], [-6.14, 12.54, 30.33], [-4.85, 10.01, 29.92], [-4.65, 3.1, 29.85], [-7.66, 10.43, 30.06], [-2.06, 9.49, 29.52], [-3.99, 7.43, 29.17], [-1.34, 6.86, 29.68], [-9.71, 8.62, 29.12], [-2.76, 4.89, 28.56], [-6.69, 8.76, 28.28], [-5.39, 5.25, 28.46], [-8.58, 6.23, 28.18], [-5.89, 11.68, 27.78], [-0.45, 8.1, 27.51], [-8.65, 10.56, 27.4], [-4.22, 9.3, 27.3], [-2.79, 7.03, 26.63], [-5.67, 7.03, 26.38], [-8.43, 8.03, 26.34], [-1.85, 10.2, 26.17], [-10.94, 8.58, 26.0], [-4.35, 4.63, 26.02], [-7.29, 12.1, 25.71], [-4.38, 11.39, 25.46], [-6.49, 9.5, 25.36], [-0.9, 8.21, 24.77], [-9.17, 10.37, 24.58], [-3.57, 8.62, 24.3], [-2.29, 5.95, 24.05], [-7.58, 6.94, 24.1], [-5.01, 6.36, 23.77], [-10.34, 8.12, 23.17], [-6.74, 11.4, 23.26], [-4.08, 10.88, 22.94], [-1.5, 10.06, 22.47], [-5.89, 8.77, 22.7], [-4.02, 4.48, 22.12], [-8.21, 9.68, 21.78], [-0.05, 7.62, 22.28], [-2.74, 7.47, 21.69], [-8.24, 7.07, 21.31], [-5.38, 6.66, 21.05], [-12.22, 8.96, 21.25], [-5.55, 12.1, 20.79], [-8.19, 10.93, 19.43], [0.92, 8.35, 19.77], [-9.63, 8.17, 18.92], [-3.94, 9.79, 20.64], [-6.93, 8.32, 19.0], [-4.28, 7.88, 18.97], [-1.64, 7.89, 19.13], [-4.05, 5.23, 18.72], [1.89, 3.83, 30.89], [-12.06, 15.02, 30.1], [-0.67, 4.33, 30.33], [0.62, 1.8, 29.92], [-10.12, 11.31, 29.85], [-2.18, 2.22, 30.06], [-13.01, 12.23, 29.52], [-14.94, 10.16, 29.17], [-12.28, 9.6, 29.68], [1.23, 5.89, 29.12], [-8.23, 13.1, 28.56], [4.26, 6.02, 28.28], [-10.86, 13.46, 28.46], [2.37, 3.5, 28.18], [-0.41, 3.47, 27.78], [-11.39, 10.84, 27.51], [-3.18, 2.35, 27.4], [-15.16, 12.04, 27.3], [-13.73, 9.76, 26.63], [-11.14, 15.24, 26.38], [2.52, 5.3, 26.34], [-12.8, 12.94, 26.17], [0.01, 5.85, 26.0], [-9.83, 12.84, 26.02], [-1.82, 3.89, 25.71], [1.1, 3.18, 25.46], [-1.01, 1.29, 25.36], [-11.85, 10.94, 24.77], [1.65, 7.61, 24.62], [-14.61, 11.36, 24.56], [-7.64, 14.12, 23.96], [3.35, 4.27, 24.14], [-10.35, 14.6, 23.91], [0.32, 4.99, 23.26], [-1.73, 3.14, 23.16], [1.38, 2.48, 22.96], [-12.47, 12.74, 23.09], [-0.36, 0.45, 22.75], [-8.51, 12.6, 21.57], [2.52, 6.35, 22.39], [-10.57, 10.81, 22.2], [-14.0, 12.28, 20.78], [3.48, 3.91, 21.36], [-9.67, 15.22, 21.22], [-1.56, 5.12, 21.12], [1.14, 2.92, 18.7], [-1.8, 3.2, 18.91], [-11.07, 12.98, 20.83], [1.1, 5.0, 20.52], [-12.52, 13.72, 18.83], [-0.25, 2.58, 20.95], [-14.9, 10.97, 18.75], [-6.87, 13.52, 18.75], [-9.57, 13.61, 18.78]], "largest_force_eV_per_A": 0.028}, "notes_on_the_results": {"warnings": ["The joined cell has rearranged, moving an atom of Nd in NdPt₂ by 2.1 Å and an atom of Pd in Pd₂₀Te₇ by 2.5 Å, and another search could end elsewhere.", "The crystals have begun to react or mix, and the values include that. These atoms have lost at least half of their shortest bonds to their own crystal, and are bonded to the other: 2 Nd of NdPt₂ (from Pt to Pd).", "Alone, the slab of NdPt₂ has rearranged, moving an atom of Nd by 3.6 Å. Its bare levels are that slab's, and the work is measured against it.", "In the joined cell, through much of the slab of Pd₂₀Te₇, some distances between neighbours have changed by about 0.4 Å beyond any strain, so it may no longer have the structure that is named."]}, "run_times": ["structure search with the learned potential PET-MAD and D3 (198 atoms): 1,308 s on 16 vCPUs (AMD EPYC).", "r²SCAN+rVV10 relaxation of a slab in our DFT code, 7 runs (90 to 198 atoms): 313 to 2,921 s each on 16 vCPUs (AMD EPYC, Intel Xeon).", "r²SCAN+rVV10 single point of a slab in our DFT code, 3 runs (198 atoms): 353 to 692 s each on 60 vCPUs (AMD EPYC, Intel Xeon).", "r²SCAN+rVV10 single point of a slab in our DFT code, 4 runs (90 to 108 atoms): 241 to 488 s each on 16 vCPUs (Intel Xeon)."]}